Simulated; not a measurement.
{"formula": "CuGaF6", "space_group": "C2/m", "property": "Bader charges", "method": {"name": "r²SCAN+rVV10, with Bader's analysis of the density", "program": "our DFT code", "known_error": "In our tests on over 100 crystals, our DFT code's and VASP's mean charges of an element differed by 0.01 e in the median, and by about 0.3 e at most, in perchlorates, where our DFT code's match a calculation with all the electrons."}, "notes": ["A Bader charge is not an oxidation state: in a salt it's usually smaller, and in an alloy it also counts how the atoms share the space.", "Our own script averages the atoms' charges, and gives any maximum of the density on a bond between two like atoms of a non-metal or metalloid to those atoms.", "The remaining notes are on the crystal's structure and ground state.", "Without a U, the gap in r²SCAN+rVV10 of a compound with moments on an open d shell can be several times too narrow.", "r²SCAN+rVV10 can choose the wrong magnetic order, or give one to a crystal that really has none."], "values": {"mean_charges_e": {"Cu": 1.78, "Ga": 2.21, "F": -0.67}, "mean_basin_volumes_Å3": {"Cu": 7.1, "Ga": 6.5, "F": 12.7}}, "structure": {"cell": {"a": 4.741, "b": 8.267, "c": 4.741, "beta": 104.4}, "sites": [["Cu", "2a", 0, 0, 0], ["Ga", "2d", 0, 0.5, 0.5], ["F", "4i", 0.2506, 0, 0.7522], ["F", "8j", 0.251, 0.3515, 0.7488]], "relaxed_in": "r²SCAN+rVV10", "starting_structure": "a calculated one from the Alexandria database"}, "ground_state": {"method": "r²SCAN+rVV10", "program": "our DFT code", "energy_above_hull_meV_per_atom": 76, "magnetic_order": "antiferromagnetic"}, "run_times": {"this_property": ["Our DFT code, r²SCAN+rVV10 single point with Bader charges (16 atoms, 216 k-points, spin-polarised): 23 s on 16 vCPUs (Intel Xeon)."]}}